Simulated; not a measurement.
{"formula": "CeAc2CrO6", "space_group": "Fm-3m", "property": "relaxed structure and formation energy", "method": {"name": "r²SCAN+U (U = 1 eV on Ce and 1 eV on Cr)", "program": "dft", "known_error": "On oxides and halides of Ce and uranium in our tests, it missed measured formation enthalpies by 0.04 eV per atom on average."}, "notes": ["A learned potential took the relaxation's first steps, and DFT finished it. No distortion of lower symmetry was looked for, except any that an order of spins or orbitals brings, so the crystal may be unstable against one.", "The values with spin–orbit coupling rest on a further run, with no atom moved and the spins started along c. All the others leave it out.", "The hull is built from a list of measured and predicted phases of these elements, in the same method. Most of those were relaxed by a learned potential and then loosely by DFT, which in a few left the potential's cell as it was.", "The energies of the metals with a U, and of O₂, F₂ and Cl₂, each have a shift that is fitted to measured formation enthalpies.", "The formation energy is relative to Ce's fitted energy, Cr's fitted energy, fcc Ac and O₂'s fitted energy.", "Our list of phases has no other structure of this formula, so none was compared.", "Actinium has no stable isotope, so this crystal is radioactive.", "The electrons with a U may settle in several states, and this is the lowest that a search found in this cell. The moment on Ce is the spin alone, without the orbital moment, which opposes the spin and is usually larger.", "The formation energy isn't corrected for spin–orbit coupling.", "r²SCAN+U can choose the wrong magnetic order, or give one to a crystal that really has none."], "caution": "Some of these results are doubtful; see the notes after them.", "structure": {"cell": {"a": 8.399}, "sites": [["Ce", "4a", 0, 0, 0], ["Cr", "4b", 0.5, 0.5, 0.5], ["Ac", "8c", 0.25, 0.25, 0.25], ["O", "24e", 0.2681, 0, 0]], "relaxed_in": "r²SCAN+U (U = 1 eV on Ce and 1 eV on Cr)", "before_relaxation": {"source": "a calculated one from the Alexandria database", "space_group": "Fm-3m", "cell": {"a": 8.44}, "sites": [["Ce", "4a", 0, 0, 0], ["Cr", "4b", 0.5, 0.5, 0.5], ["Ac", "8c", 0.25, 0.25, 0.25], ["O", "24e", 0.2651, 0, 0]]}}, "values": {"formation_energy_eV_per_atom": -3.226, "energy_above_hull_meV_per_atom": 243, "band_gap_eV": 0.0, "states_at_fermi_level_per_eV_per_atom": 0.17, "unenhanced_sommerfeld_coefficient_mJ_per_K2_per_mol_of_atoms": 0.41, "density_g_per_cm3": 8.32, "volume_Å3_per_atom": 14.81, "magnetic_order": "antiferromagnetic", "kind_of_order_is_decided_in_this_method": true, "net_moment_μB_per_formula_unit": 0.0, "band_gap_with_spin_orbit_eV": 0.0, "states_at_fermi_level_with_spin_orbit_per_eV_per_atom": 0.18, "dimensions_of_bonding": 3, "is_polar": false, "nearest_neighbours_Å": {"Cr–O": 1.95, "Ce–O": 2.25, "Ac–O": 2.97}, "neighbours": {"Ce": "6 O at 2.25 Å [CeO₆ octahedron]", "Cr": "6 O at 1.95 Å [CrO₆ octahedron]", "Ac": "12 O at 2.97 Å [AcO₁₂ cuboctahedron]", "O": "1 Cr at 1.95 Å, 1 Ce at 2.25 Å and 4 Ac at 2.97 Å"}, "shortest_distances_of_other_pairs_Å": {"Ce–Ac": 3.64, "Cr–Ac": 3.64}, "lowest_mixture_of_other_formulas": [{"formula": "AcCrO3", "space_group": "Pnma", "share_of_atoms": 0.5, "formation_energy_eV_per_atom": -3.197, "structure_is_by_analogy": true}, {"formula": "Ce2O3", "space_group": "Ia-3", "share_of_atoms": 0.25, "formation_energy_eV_per_atom": -3.795, "structure_is_from": "the Materials Project"}, {"formula": "Ac2O3", "space_group": "P-3m1", "share_of_atoms": 0.25, "formation_energy_eV_per_atom": -3.688, "structure_is_from": "the Materials Project"}], "energy_above_that_mixture_meV_per_atom": 243}, "notes_on_the_results": {"notes": ["The states at the Fermi level are averaged over about 0.1 eV. Its bands overlap so little that this average may be what gives it most of them, so they and the Sommerfeld coefficient are only rough.", "Through its 6 O, Ce shares faces with 8 Ac, and corners with 6 Cr. Through its 6 O, Cr shares faces with 8 Ac, and corners with 6 Ce. Through its 12 O, Ac shares faces with 4 Ce, 4 Cr and 6 Ac, and corners with 12 Ac.", "Occupations of the f and d shells' natural orbitals, out of 1 for each spin, with U = 1 eV on Ce and 1 eV on Cr: Ce, majority 0.92, 0.05 × 3, 0.02 × 3 and minority 0.04 × 3, 0.02 × 3, 0.00; Cr, majority 0.97 × 3, 0.32 × 2 and minority 0.26 × 2, 0.09 × 3.", "It has no gap, as the valence and conduction bands overlap, by at least 0.09 eV.", "With spin–orbit coupling it has no gap, as the valence and conduction bands overlap by at least 0.10 eV. Without it there is none, as they overlap by at least 0.09 eV. The two overlaps come from different k-points, so a change in them needn't all be the coupling's.", "The crystal comes out as a metal with its U, which suits insulators: a U favours moments, and an order of charges or orbitals that would open a gap can be missed."]}, "run_times": {"relaxation_and_ground_state": ["The learned potential PET-OMat, first guess at the structure, which DFT may not use (10 atoms): 9 s on 4 vCPUs (AMD EPYC).", "r²SCAN+U single point, 13 runs: from 16 s (10 atoms, 5×5×5 k-mesh, light settings) to 4.2 min (20 atoms, 64 k-points, spin-polarised, light settings) on 4 vCPUs (Intel Xeon), summing to 19 min.", "r²SCAN+U single point (20 atoms, 432 k-points, spin-polarised): 1.9 min on 16 vCPUs (Intel Xeon).", "r²SCAN+U search for the lowest filling of the orbitals, 2 runs (spin-polarised, light settings): 58 s (20 atoms, 8 k-points) and 1.8 min (10 atoms, 16 k-points) on 4 vCPUs (Intel Xeon).", "r²SCAN+U relaxation (10 atoms, 7×7×7 k-mesh, spin-polarised, 6 steps): 81 s on 16 vCPUs (Intel Xeon).", "r²SCAN+U single point with band energies, 3 runs (20 atoms, 432 k-points, spin-polarised): from 98 s (bands at 20 k-points) to 4.5 min (bands at 258 k-points) on 16 vCPUs (Intel Xeon), summing to 8.6 min.", "r²SCAN+U single point with density of states (20 atoms, 64 k-points, 512-point k-mesh for the density of states, spin-polarised): 42 s on 16 vCPUs (Intel Xeon).", "r²SCAN+U+SOC single point with density of states (20 atoms, 64 k-points, 512-point k-mesh for the density of states): 12 min on 16 vCPUs (Intel Xeon).", "r²SCAN+U+SOC single point with band energies (20 atoms, 64 k-points, bands at 12 k-points): 8.0 min on 16 vCPUs (Intel Xeon).", "Together these used 10 vCPU-hours."]}}